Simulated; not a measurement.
{"formula": "CuAuSe2S2", "space_group": "P2_1/m", "property": "electronic permittivity and Born charges", "method": {"name": "HSE06 perturbation theory, with the ions held, on the structure from r²SCAN", "program": "dft", "known_error": "In our tests of HSE06 on 19 crystals without moments, the electronic permittivity was typically 2% from the measured one, and at worst 35% too low."}, "notes": ["The indices and the reflectance, at normal incidence, hold well below the gap and above the vibrations, and the polarisability is by Clausius and Mossotti's relation. A single permittivity is a mean over directions, and the single index and the reflectance follow from the mean electronic permittivity. The principal indices are listed lowest first, and the birefringence is their spread.", "Tensors have x along a and y in the plane of a and b, and a Born tensor is that of the atom at its site's listed position, with a row for each direction of the field. An element's sites are numbered in the structure's order.", "The structure's stability wasn't tested in HSE06.", "The values leave out spin–orbit coupling.", "The remaining notes are on the crystal's structure and ground state.", "r²SCAN puts Cu's and Ag's filled d levels too high, so such a compound's gap is typically 0.6 to 1.1 eV too narrow, and can close."], "caution": "Some of these results are doubtful; see the notes after them.", "structure": {"cell": {"a": 4.376, "b": 7.243, "c": 7.947, "beta": 92.81}, "sites": [["Cu", "2e", 0.4926, 0.25, 0.34], ["Au", "2a", 0, 0, 0], ["Se", "4f", 0.1118, 0.5031, 0.3101], ["S", "2e", 0.5849, 0.25, 0.6278], ["S", "2e", 0.6802, 0.25, 0.0744]], "relaxed_in": "r²SCAN", "starting_structure": "a calculated one from the Open Quantum Materials Database"}, "values": {"electronic_permittivity": 11.7, "refractive_index": 3.43, "principal_refractive_indices": [2.781, 3.547, 3.861], "birefringence": 1.079, "reflectance_below_the_gap": 0.301, "electronic_polarisability_Å3_per_formula_unit": 23.5, "electronic_permittivity_tensor": [[7.95, 0, 1.21], [0, 12.6, 0], [1.21, 0, 14.7]], "born_charges_e": [{"site": "Cu", "mean": 0.69, "tensor": [[0.54, 0, 0.15], [0, 1.16, 0], [0.38, 0, 0.37]]}, {"site": "Au", "mean": 0.67, "tensor": [[0.26, -0.08, 0.64], [-0.1, 0.47, -0.09], [0.64, 0.67, 1.27]]}, {"site": "Se", "mean": -0.07, "tensor": [[0.11, 0.72, -0.17], [1.14, 0.32, -0.08], [-0.46, 0.4, -0.64]]}, {"site": "S1", "mean": -0.39, "tensor": [[-0.33, 0, -0.16], [0, -0.17, 0], [-0.18, 0, -0.66]]}, {"site": "S2", "mean": -0.83, "tensor": [[-0.7, 0, -0.3], [0, -2.09, 0], [0.08, 0, 0.3]]}]}, "ground_state": {"method": "r²SCAN", "program": "dft", "energy_above_hull_meV_per_atom": 42, "magnetic_order": "none"}, "notes_on_the_results": {"notes": ["The DFT code puts the error of ε∞ from its k-points at 0.28, or 2.4% of its mean, which is within the 5% that we allow.", "Where the gap without exact exchange is narrow or closed, as it is here, HSE06's electronic permittivity can be far off."]}, "run_times": {"this_property": ["HSE06 single point (12 atoms, 45 k-points): 46 s on 16 vCPUs (Intel Xeon).", "HSE06 DFPT permittivity and Born charges with their ground state (12 atoms, 45 k-points, 768-point k-mesh for the field's response in a reduced basis, 12-point k-mesh for the exact exchange in that response): 51 min on 32 vCPUs (Intel Xeon).", "Together these used 27 vCPU-hours."]}}